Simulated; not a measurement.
{"film": "Mo3Si", "face": "Mo₃Si(110)", "precursor": "MoCl5", "co_reactants": ["SiH3Cl"], "about": "A calculated cycle of thermal atomic layer deposition (ALD), in growth on one face of the film itself, so it says nothing of nucleation on another material. Its values are calculated, and use a measurement only where they say so. The precursor and the process may never have been tried, and volatility wasn't calculated. * marks an adsorbed species, (g) a gas and (s) a solid. Formulas show which atoms are joined, and no multiple bonds.", "caveat": "In rev-vdW-DF2's tests of this slab with Cl, CO and an adatom, a finer k-mesh than the energies' moved an energy of adsorption by up to 0.008 eV (0.5%), a wider cell (where the site was the same) by 0.005 eV (0.3%), and more held layers by 0.05 eV (3.1%), where the percentages are of those energies' mean size.", "series": ["Thermal ALD on Mo₃Si(110) with SiH3Cl, in which the metal's precursor changes", "Thermal ALD on Mo₃Si(110) from MoCl5, in which the co-reactant changes", "Thermal ALD from MoCl5 and SiH3Cl, in which the film or its face changes"], "conditions": "MoCl5 at 10 Pa for 2 s, then SiH3Cl at 100 Pa for 10 s, each followed by 5 s in vacuum.", "method": {"slab": "The slab was cut from the crystal at rev-vdW-DF2's lattice (a = 4.891 Å), and is 6.7 Å thick, with its lowest 44% of atoms held and Si outermost. In rev-vdW-DF2 it had the lowest surface energy of 15 endings of 5 low-index faces that aren't polar, each in its smallest cell, at chemical potentials midway between those of the film's equilibria with its two neighbouring solids.", "dft": "Plane-wave PAW DFT in our DFT code. Each adsorbed fragment and each step was calculated alone on a slab about 11 to 14 Å wide. Learned potentials proposed poses and paths, and rev-vdW-DF2 gave the structures and the adsorbates' harmonic vibrations. r²SCAN+rVV10, optB88-vdW and RPBE are single points on those. optB88-vdW is close kin to rev-vdW-DF2, so their agreement shows little. RPBE has no dispersion, and can leave a molecule unbound on those structures, which acts as a false barrier to its landing, so its kinetics means little for bulky precursors.", "network": "The steps were listed by rule: the loss of each ligand, the scissions of small fragments, chosen transfers of H and of ligands, and the ways to volatile products. A step outside that list may be faster. A metal complex or silane that any of our cycles doses is taken only in the pose in which it lands, even where a step makes it on the face. Some have a form that is lower by 0.2 to about 2 eV, so such a step can be far too slow.", "rates": "Harmonic transition-state theory, on the adsorbates' own modes less a saddle's lowest, with those under 50 cm⁻¹ raised to that, and ideal gases with their full entropy. There's no tunnelling, and equivalent paths count once. Diffusion and a molecule's landing in its adsorbed state are assumed to have no barrier. An atom joins or leaves a solid, with no barrier, as a bare adatom. On a flat face a lone one usually lies well above the solid, so the last ligand may leave more easily at a real step or island. A metal atom can also do so with one of the face's O, as at a kink, and in a further run with one halogen. Either can give etching, which may or may not be real. Where DFT's layers of a compound film's own elements, or of Al or Zn, gather into islands, atoms also pass straight between those and the solids, which can speed etching as well as growth, though a step's values are a lone adatom's. Other atoms first have to leave theirs.", "simulation": "Our own mean-field rate equations, with 15 sites a nm² and nothing fitted to measurements, ran from the clean face for up to 100 cycles. Residues can go on building up for thousands, so even a growth that isn't marked as still changing may later fall, or stop. By-products never return, one with a metal, Si or B but no C or H leaves no faster than its vapour pressure in that functional allows (where it isn't also a reactant, and the calculated solids and 100 Pa of O2 can make it up; RPBE's is often many powers of ten above the others', and can give false etching), and the face keeps its structure. In a cycle, residues stay on top and block the face, and a solid that their chemical potentials favour is only noted. The precursor was also run by itself, on the steps that all its cycles on this face share, and once more with its metal's carbides, nitrides, oxides and phosphides free to grow and one atomic layer of the film within reach. Any carbon of its own can also become graphite, with no barrier, in a third such run, and in no other. In those three its own O, and its N except on a nitride, are crowded as its other fragments are. No other solid has a surface of its own, so the model can miss the growth of an oxide that ends a real window. The cycles ended sooner only where they repeated exactly, or were very slow to integrate. Any others are marked as still changing if their deposit varied by over 5% plus 0.005 atoms a nm² in the last 30, unless they swing. A swing's mean can depend on the time steps. The metal and each calculated compound of the film's two elements can grow, with no barrier to nucleation or to mixing, though a bare metal atom reaches a compound only through its pure solid, and one atomic layer of the earlier film can react in each cycle, or in the whole of a reactant's run by itself. Many windows rest on that depth. Si or B that nothing takes up stays adsorbed, so its dose limits itself by assumption. Bare foreign adatoms that are under 1e-20 a site name no solid, unless the face also holds islands of them, or bare carbon chains.", "crowding": "A fragment's binding weakens as in DFT's layers of it, or of one with the same two or more atoms other than H, and steeply beyond the densest, which a small cell can make too sharp for a large ligand. Any other, and NH3, is raised by the layer's spreading pressure times its van der Waals footprint, and if it's volatile by at most its binding. Any attraction in DFT's layers is left out, unless single atoms gather into islands. A gas with a calculated vapour pressure counts as volatile above 1e-4 Pa, a sharp switch that can itself start or stop the growth. Only this cycle's own layers lend their curves, so another cycle on this face may crowd the same fragment differently. A molecule that may lie on top of the layer takes almost no room, so one that evaporates slowly can pile up past a layer. A metal complex's saddle is raised as its reactants are, and any other by the mean of its two sides. There are no hydrogen bonds between unlike species, so NH3 and H2O are hindered too much. In 5678 of our rev-vdW-DF2 calculations of a fragment or a saddle in a layer of another, made after this rule was chosen, the mean rise was 0.52 eV, and 0.80 eV by this rule, whose mean error was 0.50 eV (77% of the rises' mean size). 40% of those layers were of O, CO, Cl or F, and 75% on pure metals. A full layer can jam, since a step's products need their whole size in it, which can give a false lack of growth. Growth can be very sensitive to those sizes: making one residue 7% smaller cut one cycle's a hundredfold, and giving fragments that differ only in H their own sizes, in place of one, moved some onsets by over 200 K, in several functionals alike. The model also assumes that H crowds only H, that bare metal atoms crowd only each other, that a co-reactant's own O, N, halogen, Si, B, Al or Zn species crowd only each other (but for O beside a halide or oxide precursor), and that all the rest crowd each other. In DFT's layers those groups do crowd each other. The assumption stands in for a real layer's defects and for reactions on top of it, so the groups' amounts can add up to more than a real face holds. One further run has a single group."}, "checks_against_measurements": ["This model missed our pass mark against published processes (70% of each outcome right, and temperatures within 50 K, better than guessing their median and 75% in order). So did an earlier version, whose cases guided its changes. It ran at its own doses, on flat faces, and is fitted to no case, but wasn't built blind to any. Growth counted, self-limited or not, at any temperature that the paper tried, unless one foreign solid stayed favoured. The figures are rev-vdW-DF2's. Its new cases are too few for a pass. Of 6 processes that grew the metal, it grew it in 3, but all of those are just old cases with one more dose. In 6 that grew an oxide or a nitride, it grew no metal, but nothing else either. For 7 precursors, its temperatures of decomposition were a mean 219 K from the published ones (42% of the absolute temperature; +162 K with its sign), or 120 K (23%; +40 K) if their carbon can become graphite, against 85 K for guessing their median. Many of the published ones are only upper bounds, and one is disputed. On the old cases, which are no test of the changes, it grew the metal in 19 of the 24 that did (RPBE in 4, and rev-vdW-DF2 in 2 if every adsorbate crowds every other), and wrongly in 3 of the 11 that didn't. It was off by 78 K (16%; +58 K) in 18 lowest reported temperatures of growth, against 47 K for guessing, and by 267 K (50%; +255 K) in 8 of decomposition, or 126 K (24%; +37 K) with graphite, against 86 K. Temperatures outside 50 to 650 °C count as those ends, and without graphite 9 of the 15 precursors didn't decompose below 650 °C. Most of the processes that grew the metal burn the ligands of Ru, Rh or Ir, and none confirms the model's growth from a chloride, or of a silicide or an aluminide.", "Against the tabulated enthalpies of 26 whole reactions of 12 precursors (halides, carbonyls and RuO₄), for each molecule of precursor, the mean absolute error was 1.57 eV (47% of the mean size) in rev-vdW-DF2, 1.59 (47%) in r²SCAN+rVV10, 1.94 (57%) in optB88-vdW and 1.76 (52%) in RPBE. Every one was too far uphill in every method, so the methods' spread doesn't show this error. VASP repeated three of them in all but RPBE, and was a further 0.05 to 0.36 eV uphill (2% to 13% of the error). In rev-vdW-DF2, 93 differences between them of over 0.3 eV (5.1 on average) were 15% off, and 95% had the right sign. So rev-vdW-DF2 missed our pass mark (0.5 eV and 15%). For 3 that burn two precursors' ligands, the mean absolute error was 5.53 eV (8.9% of the mean size) in rev-vdW-DF2, 4.46 (7.1%) in r²SCAN+rVV10, 5.67 (9.1%) in optB88-vdW and 4.88 (7.8%) in RPBE. So rev-vdW-DF2 missed our pass mark (the same).", "Against 15 barriers of small molecules on Ru, Rh, Ir and NiAl, derived from measurements (three are those of functionals that match molecular beams, one of them RPBE), the mean absolute error was 0.41 eV (46% of the mean size) in rev-vdW-DF2, 0.50 (55%) in r²SCAN+rVV10, 0.35 (39%) in optB88-vdW and 0.16 (18%) in RPBE. On average rev-vdW-DF2 put the 7 from the gas 0.56 eV (77%) too low, the 5 splittings on the surface 0.29 eV (31%) too low and the 3 recombinations 0.28 eV (22%) too high. In rev-vdW-DF2, 29 differences between them of over 0.2 eV (0.87 on average) were 58% off, and 86% had the right sign. So rev-vdW-DF2 missed our pass mark (0.2 eV and 25%, with differences under 50% off and 85% right in sign). RPBE met it. Trends between faces are barely tested. No measured case had a halogen, a precursor or a large ligand, or was on Mo or a silicide.", "Against 9 binding energies of H, O and small molecules on Ru, Rh and Ir, derived from measurements, the mean absolute error was 0.33 eV (29% of the mean size) in rev-vdW-DF2, 0.49 (43%) in r²SCAN+rVV10, 0.33 (29%) in optB88-vdW and 0.29 (25%) in RPBE. In rev-vdW-DF2, all of them were too strong. RPBE's error is mostly that of NH₃ and two alkanes, which it binds too weakly or not at all. In rev-vdW-DF2, 7 differences between them of over 0.2 eV (0.61 on average) were 25% off, and 100% had the right sign. So rev-vdW-DF2 missed our pass mark (0.2 eV and 25%, with differences under 50% off and 85% right in sign). Trends between faces are barely tested. No measured case had a halogen, a precursor or a large ligand, or was on Mo or a compound."], "this_network": {"fragments": 26, "steps": {"with a saddle": 30, "with no saddle on their lowest proposed path": 1, "with an estimated top": 1, "dropped, since a fragment of theirs falls apart by itself": 1, "left out for want of a value": 1}, "layers": 7, "left_out": ["MoCl5* + H* → MoCl4* + HCl*"]}, "how_steps_are_given": "Each functional's list is the reaction energy and the barrier (electronic, in eV), and log10 of the rate constant per second at 200, 300 and 400 °C. All are for the bare face, and count from reactants that lie apart, so crowding changes them. A rate is the constant times each reactant's coverage, and a landing's is for one site at its dose's pressure. The bonds and the prefactor are rev-vdW-DF2's, and the prefactor goes with the electronic barrier at 300 °C. The lists of fastest steps rank only scissions, chosen transfers and desorption, and not additions or most other reverse steps, which may be faster.", "cycle": {"simulation": "rev-vdW-DF2's at 300 °C", "outcome": "self-limited growth, off the film's composition; a dose converts or removes nearly all of the main solid within reach, so the amounts may depend on that assumed depth", "its last cycle's balance for each Mo atom, to two figures, without traces but with side reactions, which an endless supply of gas can make huge": "44 MoCl5(g) + 28 SiH3Cl(g) → MoSi2(s) + 43 MoCl4(g) + 7.3 SiCl4(g) + 0.36 SiHCl3(g) + 2.9 SiH2Cl2(g) + 15 SiCl2(g) + 4.9 Cl2(g) + 38 H2(g) + 0.2 HCl(g)", "doubt": "For its gases to leave at 300 °C, the model's crowding has to weaken their binding: Cl2's by at least 1.9 eV. On a real face they may stay, or react in another way.", "route": "One closed route along that cycle's net flows, for one unit of MoSi2. Others run beside it, so its net reaction needn't be the balance.", "net": {"reaction": "MoCl5(g) + 9 SiH3Cl(g) → MoSi2(s) + 7 SiCl2(g) + 27/2 H2(g)", "electronic energy, and free energy at 200, 300 and 400 °C with each gas at 1 bar, in eV": {"rev-vdW-DF2": [4.27, -2.58, -3.84, -5.12], "r²SCAN+rVV10": [6.64, -0.21, -1.47, -2.75], "optB88-vdW": [4.97, -1.88, -3.15, -4.42], "RPBE": [4.65, -2.2, -3.46, -4.74]}, "agreement": "The functionals agree on the sign at 300 °C, where they differ by up to 2.37 eV, or 80% of its mean size.", "by_other_methods": {"about": "Enthalpy at 298 K, partly from measurement. The gases and the solid's free atoms are in each method, in Gaussians, with rev-vdW-DF2's vibrations. The atoms condense by their elements' measured enthalpies of sublimation (CRC Handbook, 2000), and a compound forms from its elements in rev-vdW-DF2. It has no spin–orbit coupling, whose lowering of a heavy atom would put deposition further downhill. No rate or simulation uses it. Against the tabulated enthalpies of 12 reductions of gaseous halides and oxides by H₂, the mean absolute error was 0.46 eV (20% of the mean size) in ωB97M-V, 0.55 (23%) in ωB97M(2) and 0.35 (15%) in CCSD(T). So ωB97M-V missed our pass mark (0.5 eV and 15%). On the 26 reactions by which the slabs' methods were checked, the mean absolute error was 0.72 eV (21% of the mean size) in ωB97M-V, 0.85 (25%) in ωB97M(2) and 0.32 (9.4%) in CCSD(T). On the 3 that burn ligands, the mean absolute error was 1.68 eV (2.7% of the mean size) in ωB97M-V, 1.68 (2.7%) in ωB97M(2) and 0.32 (2.1%) in CCSD(T) (on the 1 that gave a value). No scored case had Rh or Ir.", "enthalpy_at_25_°C_eV": {"CCSD(T)": 3.56, "ωB97M-V": 3.01, "ωB97M(2)": 4.02}}}, "doses": [{"dose": "MoCl5", "sum": "MoCl5(g) + 5/2 Si* → Mo(s) + 5/2 SiCl2(g)", "steps": [{"step": "MoCl5(g) → MoCl5*", "rev-vdW-DF2": [-3.71, 0.0, 3.7, 3.6, 3.6], "r²SCAN+rVV10": [-3.9, 0.0, 3.7, 3.6, 3.6], "optB88-vdW": [-3.64, 0.0, 3.7, 3.6, 3.6], "RPBE": [-2.01, 0.0, 3.7, 3.6, 3.6]}, {"step": "MoCl5* → MoCl4* + Cl*", "rev-vdW-DF2": [-0.43, 0.19, 10.9, 11.2, 11.5], "r²SCAN+rVV10": [-0.22, 0.35, 9.1, 9.7, 10.2], "optB88-vdW": [-0.45, 0.14, 11.3, 11.6, 11.8], "RPBE": [-0.31, 0.27, 10.0, 10.5, 10.8], "bonds_at_the_saddle": "Mo–Cl 3.37 Å", "log10_prefactor": 12.8}, {"step": "MoCl4* → MoCl3* + Cl*, with no saddle by assumption", "note": "Many starts of MoCl4* fell apart as they relaxed on the learned potential PET-MAD, so the simulation lets it split and rejoin with no saddle, beside any path that has one. DFT didn't test that.", "reaction_energy_eV": {"rev-vdW-DF2": -0.46, "r²SCAN+rVV10": -0.47, "optB88-vdW": -0.4, "RPBE": -0.43}}, {"step": "MoCl3* → MoCl2* + Cl*", "note": "Its lowest proposed path had no saddle. Any further barrier is the height of a pose on that path over the lowest one.", "rev-vdW-DF2": [0.0, 0.2, 11.2, 11.7, 12.0], "r²SCAN+rVV10": [-0.02, 0.22, 11.0, 11.5, 11.9], "optB88-vdW": [0.01, 0.2, 11.2, 11.7, 12.0], "RPBE": [-0.05, 0.2, 11.2, 11.6, 12.0], "log10_prefactor": 13.4}, {"step": "MoCl2* → MoCl* + Cl*", "rev-vdW-DF2": [0.21, 0.35, 9.5, 10.2, 10.6], "r²SCAN+rVV10": [0.24, 0.43, 8.7, 9.4, 10.0], "optB88-vdW": [0.21, 0.33, 9.7, 10.3, 10.8], "RPBE": [-0.05, 0.15, 11.7, 11.9, 12.1], "bonds_at_the_saddle": "Mo–Cl 4.00 Å", "log10_prefactor": 13.2}, {"step": "MoCl* → Mo* + Cl*", "rev-vdW-DF2": [0.91, 0.98, 1.8, 3.6, 4.9], "r²SCAN+rVV10": [1.0, 1.1, 0.5, 2.6, 4.0], "optB88-vdW": [0.93, 0.98, 1.8, 3.6, 4.9], "RPBE": [1.07, 1.15, 0.0, 2.1, 3.6], "bonds_at_the_saddle": "Mo–Cl 4.04 Å", "log10_prefactor": 12.3}, {"step": "Cl* + Si* → SiCl*", "times": "5/2", "rev-vdW-DF2": [0.14, 0.37, 8.5, 9.2, 9.6], "r²SCAN+rVV10": [0.07, 0.43, 7.8, 8.7, 9.2], "optB88-vdW": [0.07, 0.35, 8.7, 9.4, 9.8], "RPBE": [-0.12, 0.26, 9.6, 10.1, 10.5], "bonds_at_the_saddle": "Si–Cl 2.30 Å", "log10_prefactor": 12.5}, {"step": "SiCl* + Cl* → SiCl2*", "times": "5/2", "rev-vdW-DF2": [-0.01, 0.41, 8.0, 8.8, 9.3], "r²SCAN+rVV10": [0.02, 0.48, 7.3, 8.2, 8.8], "optB88-vdW": [-0.05, 0.39, 8.2, 9.0, 9.5], "RPBE": [0.03, 0.33, 8.8, 9.5, 9.9], "bonds_at_the_saddle": "Cl–Si 2.25 Å", "log10_prefactor": 12.4}, {"step": "SiCl2* → SiCl2(g)", "times": "5/2", "rev-vdW-DF2": [2.38, 2.38, -7.2, -3.0, -0.1], "r²SCAN+rVV10": [2.67, 2.67, -10.4, -5.6, -2.3], "optB88-vdW": [2.33, 2.33, -6.7, -2.6, 0.3], "RPBE": [1.65, 1.65, 0.5, 3.3, 5.3], "log10_prefactor": 17.9}, {"step": "Mo* → Mo(s)", "reaction_energy_eV": {"rev-vdW-DF2": -1.19, "r²SCAN+rVV10": -1.27, "optB88-vdW": -1.19, "RPBE": -1.09}}]}, {"dose": "SiH3Cl", "sum": "Mo(s) + 9 SiH3Cl(g) → MoSi2(s) + 9/2 SiCl2(g) + 27/2 H2(g) + 5/2 Si*", "steps": [{"step": "SiH3Cl(g) → SiH3Cl*", "times": "9", "rev-vdW-DF2": [-1.57, 0.0, 5.0, 5.0, 4.9], "r²SCAN+rVV10": [-1.69, 0.0, 5.0, 5.0, 4.9], "optB88-vdW": [-1.43, 0.0, 5.0, 5.0, 4.9], "RPBE": [-0.9, 0.0, 5.0, 5.0, 4.9]}, {"step": "SiH3Cl* → SiH2Cl* + H*", "times": "9", "rev-vdW-DF2": [0.25, 0.25, 10.6, 11.1, 11.5], "r²SCAN+rVV10": [0.32, 0.32, 9.9, 10.6, 11.0], "optB88-vdW": [0.27, 0.27, 10.5, 11.0, 11.4], "RPBE": [0.29, 0.29, 10.2, 10.8, 11.2], "bonds_at_the_saddle": "Si–H 2.34 Å", "log10_prefactor": 13.4}, {"step": "SiH2Cl* → SiHCl* + H*", "times": "9", "rev-vdW-DF2": [0.09, 0.12, 12.2, 12.3, 12.5], "r²SCAN+rVV10": [0.01, 0.02, 13.0, 13.1, 13.1], "optB88-vdW": [0.2, 0.22, 11.0, 11.4, 11.7], "RPBE": [0.14, 0.14, 11.6, 11.9, 12.1], "bonds_at_the_saddle": "Si–H 2.25 Å", "log10_prefactor": 13.4}, {"step": "SiHCl* → SiCl* + H*", "times": "9", "rev-vdW-DF2": [0.21, 0.21, 10.8, 11.3, 11.6], "r²SCAN+rVV10": [0.2, 0.2, 11.0, 11.4, 11.7], "optB88-vdW": [0.26, 0.26, 10.3, 10.8, 11.2], "RPBE": [0.26, 0.26, 10.3, 10.8, 11.2], "bonds_at_the_saddle": "Si–H 2.40 Å", "log10_prefactor": 13.1}, {"step": "SiCl* → Cl* + Si*", "times": "9/2", "rev-vdW-DF2": [-0.14, 0.24, 10.0, 10.4, 10.7], "r²SCAN+rVV10": [-0.07, 0.36, 8.7, 9.3, 9.8], "optB88-vdW": [-0.07, 0.27, 9.6, 10.1, 10.5], "RPBE": [0.12, 0.39, 8.4, 9.1, 9.6], "bonds_at_the_saddle": "Si–Cl 2.30 Å", "log10_prefactor": 12.5}, {"step": "SiCl* + Cl* → SiCl2*", "times": "9/2", "values": "as above"}, {"step": "SiCl2* → SiCl2(g)", "times": "9/2", "values": "as above"}, {"step": "3 Mo(s) + Si* → Mo3Si(s)", "times": "1/3", "reaction_energy_eV": {"rev-vdW-DF2": -0.87, "r²SCAN+rVV10": -1.03, "optB88-vdW": -0.8, "RPBE": -0.95}}, {"step": "5/4 Mo3Si(s) + Si* → 3/4 Mo5Si3(s)", "times": "4/15", "reaction_energy_eV": {"rev-vdW-DF2": -0.36, "r²SCAN+rVV10": -0.43, "optB88-vdW": -0.37, "RPBE": -0.46}}, {"step": "1/7 Mo5Si3(s) + Si* → 5/7 MoSi2(s)", "times": "7/5", "reaction_energy_eV": {"rev-vdW-DF2": -0.2, "r²SCAN+rVV10": -0.25, "optB88-vdW": -0.17, "RPBE": -0.26}}, {"step": "2 H* → H2*", "times": "27/2", "rev-vdW-DF2": [-0.2, 0.04, 13.0, 13.1, 13.1], "r²SCAN+rVV10": [-0.16, 0.1, 13.0, 13.1, 13.1], "optB88-vdW": [-0.27, 0.0, 13.0, 13.1, 13.1], "RPBE": [-0.3, 0.0, 13.0, 13.1, 13.1], "bonds_at_the_saddle": "H–H 1.39 Å", "log10_prefactor": 13.4}, {"step": "H2* → H2(g)", "times": "27/2", "rev-vdW-DF2": [0.38, 0.38, 11.6, 12.2, 12.5], "r²SCAN+rVV10": [0.45, 0.45, 10.9, 11.5, 12.0], "optB88-vdW": [0.32, 0.32, 12.2, 12.6, 12.9], "RPBE": [0.16, 0.16, 13.0, 13.1, 13.1], "log10_prefactor": 15.5}]}]}, "competing_reactions": {"fastest_steps_of_each_reactant_and_ligand": {"MoCl5*": [{"step": "MoCl5* → MoCl4* + Cl*", "values": "as above"}, {"step": "MoCl5* + Si* → MoCl4* + SiCl*", "rev-vdW-DF2": [-0.29, 0.68, 5.8, 7.0, 7.9], "r²SCAN+rVV10": [-0.14, 0.79, 4.5, 6.0, 7.0], "optB88-vdW": [-0.38, 0.66, 6.0, 7.2, 8.1], "RPBE": [-0.43, 0.66, 5.9, 7.2, 8.0], "bonds_at_the_saddle": "Mo–Cl 3.26 Å, Cl–Si 2.29 Å", "log10_prefactor": 13.0}, {"step": "MoCl5* + SiH3* → MoCl4* + SiH3Cl*", "rev-vdW-DF2": [-0.51, 0.88, 2.7, 4.5, 5.7], "r²SCAN+rVV10": [-0.3, 1.22, -0.9, 1.5, 3.1], "optB88-vdW": [-0.58, 0.82, 3.3, 5.0, 6.1], "RPBE": [-0.54, 1.21, -0.7, 1.6, 3.2], "bonds_at_the_saddle": "Mo–Cl 3.16 Å, Cl–Si 2.60 Å", "log10_prefactor": 12.2}, {"step": "MoCl5* → MoCl5(g)", "rev-vdW-DF2": [3.71, 3.71, -20.2, -13.5, -8.8], "r²SCAN+rVV10": [3.9, 3.9, -22.2, -15.1, -10.2], "optB88-vdW": [3.64, 3.64, -19.4, -12.8, -8.3], "RPBE": [2.01, 2.01, -2.1, 1.5, 3.9], "log10_prefactor": 19.2}], "SiH3Cl*": [{"step": "SiH3Cl* → SiH2Cl* + H*", "values": "as above"}, {"step": "SiH3Cl* → SiH3* + Cl*", "rev-vdW-DF2": [0.08, 0.22, 10.4, 10.8, 11.0], "r²SCAN+rVV10": [0.09, 0.23, 10.2, 10.6, 10.9], "optB88-vdW": [0.13, 0.24, 10.1, 10.6, 10.9], "RPBE": [0.23, 0.29, 9.6, 10.1, 10.5], "bonds_at_the_saddle": "Si–Cl 2.63 Å", "log10_prefactor": 12.7}, {"step": "SiH3Cl* → SiH3Cl(g)", "rev-vdW-DF2": [1.57, 1.57, 0.6, 3.4, 5.3], "r²SCAN+rVV10": [1.69, 1.69, -0.7, 2.4, 4.5], "optB88-vdW": [1.43, 1.43, 2.0, 4.6, 6.4], "RPBE": [0.9, 0.9, 7.8, 9.3, 10.4], "log10_prefactor": 17.2}]}, "the_precursor_alone": {"about": "One dose and purge of the precursor on the clean face at 400 °C, in rev-vdW-DF2's simulation.", "gases_given_off_less_taken_up_per_nm2": {"MoCl4(g)": 380, "MoCl5(g)": -370, "Cl2(g)": 160, "SiCl4(g)": 3.8, "Cl(g)": 0.0071}, "left_on_each_nm2": {"Cl*": 5.5, "MoCl3*": 0.61, "MoCl2*": 0.17}, "doubt": "For its gases to leave at 400 °C, the model's crowding has to weaken their binding: Cl2's by at least 1.6 eV. On a real face they may stay, or react in another way.", "one_of_its_routes": "MoCl5(g) → MoCl4(g) + 1/2 Cl2(g)", "steps": [{"step": "MoCl5(g) → MoCl5*", "values": "as above"}, {"step": "MoCl5* → MoCl4* + Cl*", "values": "as above"}, {"step": "MoCl4* → MoCl4(g)", "rev-vdW-DF2": [3.28, 3.28, -15.5, -9.6, -5.4], "r²SCAN+rVV10": [2.98, 2.98, -12.2, -6.9, -3.2], "optB88-vdW": [3.21, 3.21, -14.7, -9.0, -4.9], "RPBE": [1.45, 1.45, 4.1, 6.5, 8.3], "log10_prefactor": 19.3}, {"step": "2 Cl* → Cl2(g)", "times": "1/2", "note": "No minimum was found for Cl2*, whose pieces stand for it.", "rev-vdW-DF2": [3.86, 3.86, -25.1, -18.1, -13.2], "r²SCAN+rVV10": [4.08, 4.08, -27.5, -20.1, -14.9], "optB88-vdW": [3.89, 3.89, -25.5, -18.4, -13.5], "RPBE": [3.16, 3.16, -17.6, -11.9, -7.9], "log10_prefactor": 15.8}]}, "by_thermodynamics": {"about": "Each reactant's most favourable overall reaction by itself or with the film, whatever its rate, among the calculated solids and this network's gases, by rev-vdW-DF2's free energy at 300 °C.", "MoCl5": {"reaction": "3/10 Mo3Si(s) + MoCl5(g) → 19/10 MoCl2(s) + 3/10 SiCl4(g)", "electronic energy, and free energy at 200, 300 and 400 °C with each gas at 1 bar, in eV": {"rev-vdW-DF2": [-2.72, -1.8, -1.62, -1.44], "r²SCAN+rVV10": [-2.94, -2.02, -1.84, -1.66], "optB88-vdW": [-2.92, -2.0, -1.82, -1.64], "RPBE": [-1.66, -0.74, -0.56, -0.38]}, "agreement": "The functionals agree on the sign at 300 °C, where they differ by up to 1.28 eV, or 88% of its mean size."}, "SiH3Cl": {"reaction": "15/16 Mo3Si(s) + SiH3Cl(g) → 9/16 Mo5Si3(s) + 1/4 SiCl4(g) + 3/2 H2(g)", "electronic energy, and free energy at 200, 300 and 400 °C with each gas at 1 bar, in eV": {"rev-vdW-DF2": [-0.74, -1.08, -1.14, -1.2], "r²SCAN+rVV10": [-0.75, -1.09, -1.15, -1.21], "optB88-vdW": [-0.6, -0.94, -1.0, -1.06], "RPBE": [-0.57, -0.91, -0.97, -1.04]}, "agreement": "The functionals agree on the sign at 300 °C, where they differ by up to 0.18 eV, or 17% of its mean size."}}, "decomposition_in_the_gas": {"method": "Single points in Gaussian bases in our DFT code, on PBE0-D3(BJ) structures, for the single steps that a search with the learned potential OrbMol-v2 found likeliest. Saddles have transition-state theory's rates, and bonds that break without one a ceiling, from rejoining at every collision. The rates are for 10 Pa of the vapour in 100 Pa of N2, and are forward ones alone, so less is lost where the products rejoin. Surfaces, chains and routes of several steps aren't counted, and can be far faster. Against 5 measured rates of silanes' and aluminium alkyls' eliminations at high pressure, the rates were off by a mean factor of 18.1 in ωB97M-V, 19.8 in PBE0-D3(BJ) and 86.0 in r²SCAN-D4. As free-energy barriers, in ωB97M-V, 8 differences between them of over 0.2 eV (0.68 on average) were 29% off, and 100% had the right sign. So ωB97M-V missed our pass mark (tenfold, with differences under 50% off and 85% right in sign). No transition metal's rate was checked, nor the slowing at low pressure. These rates aren't in the simulation.", "MoCl5": {"fastest_at_400_°C": "MoCl5 → MoCl4 + Cl", "log10 of a ceiling on the calculated channels' forward rate per second at 200, 300 and 400 °C": {"ωB97M-V": [-2.2, 0.4, 2.0], "PBE0-D3(BJ)": [-3.7, -0.8, 1.1], "r²SCAN-D4": [-5.9, -2.4, -0.1], "ωB97M(2)": [-4.0, -1.0, 0.9], "CCSD(T)": [-3.0, -0.3, 1.5]}}, "SiH3Cl": {"fastest_at_400_°C": "SiH3Cl → SiHCl + H2", "log10 of the calculated channels' forward rate per second at 200, 300 and 400 °C": {"ωB97M-V": [-16.1, -11.2, -7.7], "PBE0-D3(BJ)": [-14.9, -10.2, -6.9], "r²SCAN-D4": [-14.4, -9.8, -6.6], "ωB97M(2)": [-17.2, -12.1, -8.5], "CCSD(T)": [-16.5, -11.5, -8.0]}}}}, "simulated_growth": {"about": "Simulated every 25 °C. Growth is the metal's atoms a nm² in the last cycle, and counts from 0.15. It's unlimited, as in chemical vapour deposition, if it's over 30 or if a dose of the precursor by itself still deposits over a quarter as much after 200 to 1,900 s of it, on the shared steps, which lack any traps or routes that this cycle's add. That deposit may then still be changing, by tenfold or more. What one reactant deposits otherwise is named at about that share, and etching is a net loss of the metal. Such rates assume an endless supply of gas. Self-limited growth needn't be saturated, since the cycle may clear the residues that stop a reactant by itself. A window is where growth is self-limited, the metal's share of the deposit is within 9 at.% of the film's, the precursor doesn't go on depositing with its residues, and no foreign solid is named. One is named only if it's favoured at the end of every dose (in unlimited growth, of the precursor's), among the elements and the incomplete set of compounds, nearly all binary, that were calculated. The face also has to hold over one atom a nm² of each of its foreign elements, even if only in whole ligands, so a solid may be favoured within a window too. Of several, the one that gains most for each of its atoms is named, though another may be more stable. Where the cycles swing, and no solid passes that test in all of them, one that passes it in over half of them is named. All four functionals put every checked deposition from a halide, a carbonyl or RuO4 too far uphill, by about half of its enthalpy's mean size, so a lack of growth, or etching, may be false even where they agree.", "doubt": "MoCl4 leaves as fast as its vapour pressure in the model allows at 75 °C in optB88-vdW. That rate is an upper bound, and the pressure can be several powers of ten off, so any etching, onset or end of growth there is unsure. At 150 °C in RPBE the cycles don't settle, but swing, and their mean is given. Such swings need the model's uniform layer, and may not be real. Up to 400 °C the film is etched as MoCl4 in only some functionals (400 °C in rev-vdW-DF2; 400 °C in optB88-vdW; 150 to 400 °C in RPBE), so that may be their error. In rev-vdW-DF2 at 50 to 400 °C a dose converts or removes nearly all of the main solid in the one layer within reach, so with a deeper reach it might go on.", "rev-vdW-DF2": {"outcomes": {"50 to 200 °C": "no growth of Mo3Si; a dose converts or removes nearly all of the main solid within reach, so the amounts may depend on that assumed depth", "225 to 375 °C": "self-limited growth, off the film's composition; a dose converts or removes nearly all of the main solid within reach, so the amounts may depend on that assumed depth", "400 to 650 °C": "etching; a dose converts or removes nearly all of the main solid within reach, so the amounts may depend on that assumed depth"}, "°C": [100, 150, 200, 250, 300, 350, 400], "Mo in a cycle": [0, 0, 0.088, 0.87, 2.5, 3.9, -2.7], "Si in a cycle": [0, 0.0079, 0.17, 1.7, 5.0, 7.8, -0.91], "Mo from the precursor alone": [0, 0, 0, -0.027, -1.3, "etches all within reach", "etches all within reach"], "where_the_layer_swings_from_cycle_to_cycle_so_that_the_last_ones'_mean_is_given": "400 °C", "at_200_°C_where_the_cycles_give_no_growth": {"left_on_each_nm2": {"Si*": 16, "Cl*": 2.5}, "most_limiting_step": "MoCl* → Mo* + Cl*, in the dose and purge of MoCl5. Its barrier on the bare face is 0.98 eV. Made ten times faster both ways, it raises the growth a few cycles later from 0.088 to 0.68, the most of 24 tried that pile up no residue. Over the last 20 of 200 more cycles the mean growth is 0.68 with that haste, and 0.088 without. It makes a bare adatom, which real growth may not need."}}, "r²SCAN+rVV10": {"outcomes": {"50 to 275 °C": "no growth of Mo3Si; a dose converts or removes nearly all of the main solid within reach, so the amounts may depend on that assumed depth", "300 to 450 °C": "self-limited growth, off the film's composition; a dose converts or removes nearly all of the main solid within reach, so the amounts may depend on that assumed depth", "475 to 650 °C": "etching; a dose converts or removes nearly all of the main solid within reach, so the amounts may depend on that assumed depth"}, "°C": [100, 150, 200, 250, 300, 350, 400], "Mo in a cycle": [0, 0, 0, 0.024, 0.34, 1.4, 3.2], "Si in a cycle": [0, 0, 0, 0.048, 0.68, 2.7, 6.5], "Mo from the precursor alone": [0, 0, 0, 0, -0.0081, -1.2, "etches all within reach"], "at_275_°C_where_the_cycles_give_no_growth": {"left_on_each_nm2": {"Si*": 17, "Cl*": 1.2}, "most_limiting_step": "MoCl* → Mo* + Cl*, in the dose and purge of MoCl5. Its barrier on the bare face is 1.10 eV. Made ten times faster both ways, it raises the growth a few cycles later from 0.1 to 0.77, the most of 23 tried that pile up no residue. Over the last 20 of 200 more cycles the mean growth is 0.77 with that haste, and 0.1 without. It makes a bare adatom, which real growth may not need."}}, "optB88-vdW": {"outcomes": {"50 °C": "no growth of Mo3Si", "75 °C": "self-limited growth, off the film's composition", "100 to 200 °C": "no growth of Mo3Si; a dose converts or removes nearly all of the main solid within reach, so the amounts may depend on that assumed depth", "225 to 375 °C": "self-limited growth, off the film's composition; a dose converts or removes nearly all of the main solid within reach, so the amounts may depend on that assumed depth", "400 to 650 °C": "etching; a dose converts or removes nearly all of the main solid within reach, so the amounts may depend on that assumed depth"}, "°C": [100, 150, 200, 250, 300, 350, 400], "Mo in a cycle": [0.044, 0.015, 0.11, 0.85, 2.5, 3.9, -5.2], "Si in a cycle": [0.089, 0.031, 0.23, 1.7, 4.9, 7.9, -1.8], "Mo from the precursor alone": [0, 0, 0, -0.055, -1.3, "etches all within reach", "etches all within reach"], "at_50_°C_where_the_cycles_give_no_growth": {"left_on_each_nm2": {"Si*": 18, "MoCl*": 4.9, "MoCl2*": 0.25}, "most_limiting_step": "MoCl* → Mo* + Cl*, in the dose and purge of SiH3Cl. Its barrier on the bare face is 0.98 eV. Made ten times faster both ways, it raises the growth a few cycles later from 0.093 to 0.77, the most of 13 tried that pile up no residue. Over the last 20 of 200 more cycles the mean growth is 0.77 with that haste, and 0.093 without. It makes a bare adatom, which real growth may not need."}}, "RPBE": {"outcomes": {"50 to 100 °C": "no growth of Mo3Si", "125 °C": "self-limited growth, off the film's composition", "150 to 650 °C": "etching; a dose converts or removes nearly all of the main solid within reach, so the amounts may depend on that assumed depth"}, "°C": [100, 150, 200, 250, 300, 350, 400], "Mo in a cycle": [0.056, -0.3, -0.52, -11, -11, -11, -11], "Si in a cycle": [0.11, -0.1, -0.17, -3.8, -3.8, -3.8, -3.8], "Mo from the precursor alone": [0, 0, "etches all within reach", "etches all within reach", "etches all within reach", "etches all within reach", "etches all within reach"], "where_the_layer_swings_from_cycle_to_cycle_so_that_the_last_ones'_mean_is_given": "150 and 225 °C", "at_100_°C_where_the_cycles_give_no_growth": {"left_on_each_nm2": {"Si*": 12, "MoCl*": 5.2}, "most_limiting_step": "MoCl* → Mo* + Cl*, in the dose and purge of SiH3Cl. Its barrier on the bare face is 1.15 eV. Made ten times faster both ways, it raises the growth a few cycles later from 0.056 to 0.54, the most of 17 tried that pile up no residue. Over the last 20 of 200 more cycles the mean growth is 0.54 with that haste, and 0.056 without. It makes a bare adatom, which real growth may not need."}}, "rev-vdW-DF2, if every adsorbate crowds every other": {"50 to 150 °C": "no growth of Mo3Si, with solid MoCl2 favoured", "175 to 225 °C": "no growth of Mo3Si; a dose converts or removes nearly all of the main solid within reach, so the amounts may depend on that assumed depth", "250 to 275 °C": "self-limited growth, off the film's composition; a dose converts or removes nearly all of the main solid within reach, so the amounts may depend on that assumed depth", "300 to 375 °C": "no growth of Mo3Si", "400 to 650 °C": "etching; a dose converts or removes nearly all of the main solid within reach, so the amounts may depend on that assumed depth"}, "rev-vdW-DF2, if a metal atom can join or leave the film with one halogen, as at a kink": {"50 to 75 °C": "self-limited growth, off the film's composition; a dose converts or removes nearly all of the main solid within reach, so the amounts may depend on that assumed depth", "100 to 650 °C": "etching; a dose converts or removes nearly all of the main solid within reach, so the amounts may depend on that assumed depth"}}, "one_simulated_cycle": {"about": "Cycle 10 of rev-vdW-DF2's simulation at 300 °C, on each nm². Only the largest amounts are given.", "doses": [{"dose": "MoCl5", "gases_given_off_less_taken_up": {"MoCl5(g)": -110, "MoCl4(g)": 110, "SiCl4(g)": 16, "Cl2(g)": 12, "SiCl2(g)": 12}, "left_after_its_purge": {"Cl*": 5.0, "MoCl3*": 0.84, "MoCl2*": 0.14}, "change_in_solids": {"Mo(s)": 6.5, "MoSi2(s)": -5.0}}, {"dose": "SiH3Cl", "gases_given_off_less_taken_up": {"H2(g)": 95, "SiH3Cl(g)": -68, "SiCl2(g)": 26, "SiH2Cl2(g)": 7.2, "SiCl4(g)": 1.8, "SiHCl3(g)": 0.91, "HCl(g)": 0.49}, "left_after_its_purge": {"Si*": 18, "Cl*": 0.18}, "change_in_solids": {"MoSi2(s)": 7.5, "Mo(s)": -6.5}}]}, "simulated_window_up_to_400_°C": {"rev-vdW-DF2": "none", "r²SCAN+rVV10": "none", "optB88-vdW": "none", "RPBE": "none", "agreement": "No functional has one.", "rev-vdW-DF2, if every adsorbate crowds every other": "none", "rev-vdW-DF2, if the steps whose tops weren't found have no barrier": "none", "rev-vdW-DF2, if a metal atom can join or leave the film with one halogen, as at a kink": "none", "self-limited growth, without the window's other conditions": {"rev-vdW-DF2": "225 to 375 °C", "r²SCAN+rVV10": "300 to 400 °C", "optB88-vdW": "75 and 225 to 375 °C", "RPBE": "125 °C"}}}